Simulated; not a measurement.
{"formula": "LaCu2AsN", "space_group": "Cmcm", "property": "relaxed structure and formation energy", "method": {"name": "r²SCAN", "program": "dft", "known_error": "On compounds other than oxides and halides in our tests, it missed measured formation enthalpies by 0.06 eV per atom and volumes by 1.6% on average. Its competing phases and elements may have used any of our builds. Put on one zero, their energies agreed within 0.13 meV per atom in nine of ten, but about one magnetic run in fifty ended in another state."}, "notes": ["A learned potential took the relaxation's first steps, and DFT finished it. No distortion of lower symmetry was looked for, except any that an order of spins or orbitals brings, so the crystal may be unstable against one.", "The hull is built from a list of measured and predicted phases of these elements, in the same method. Most of those were relaxed by a learned potential and then loosely by DFT, which in a few left the potential's cell as it was.", "In our tests the cohesive energies of 22 transition metals missed by 0.4 eV per atom on average, and a compound carries its elements' errors in proportion.", "The states at the Fermi level are averaged over about 0.1 eV.", "The formation energy is relative to double hcp La, fcc Cu, black As (not its usual form) and N₂ molecules.", "Our list of phases has no other structure of this formula, so none was compared."], "structure": {"cell": {"a": 3.765, "b": 11.807, "c": 7.029}, "sites": [["La", "4c", 0, 0.4598, 0.25], ["Cu", "8f", 0, 0.164, 0.0603], ["As", "4c", 0, 0.7343, 0.25], ["N", "4a", 0, 0, 0]], "relaxed_in": "r²SCAN", "before_relaxation": {"source": "a calculated one from the Alexandria database", "space_group": "Cmcm", "cell": {"a": 3.768, "b": 11.855, "c": 7.092}, "sites": [["La", "4c", 0, 0.4611, 0.25], ["Cu", "8f", 0, 0.1634, 0.0596], ["As", "4c", 0, 0.7355, 0.25], ["N", "4a", 0, 0, 0]]}}, "values": {"formation_energy_eV_per_atom": -0.713, "energy_above_hull_meV_per_atom": 25, "cohesive_energy_eV_per_atom": 4.59, "band_gap_eV": 0.0, "states_at_fermi_level_per_eV_per_atom": 0.31, "unenhanced_sommerfeld_coefficient_mJ_per_K2_per_mol_of_atoms": 0.74, "density_g_per_cm3": 7.55, "volume_Å3_per_atom": 15.62, "magnetic_order": "none", "dimensions_of_bonding": 3, "is_polar": false, "nearest_neighbours_Å": {"Cu–N": 1.98, "Cu–As": 2.45, "La–N": 2.62}, "neighbours": {"La": "4 N at 2.62 Å, 8 Cu (4 at 3.23 and 4 at 3.34 Å), 3 As (1 at 3.24 and 2 at 3.26 Å) and 4 La (2 at 3.64 and 2 at 3.76 Å) [2 more Cu at 3.74 Å]", "Cu": "1 N at 1.98 Å, 3 As (2 at 2.45 and 1 at 2.49 Å), 3 Cu (1 at 2.67 and 2 at 2.90 Å) and 4 La (2 at 3.23 and 2 at 3.34 Å) [CuNAs₃ tetrahedron, angles 100 to 117°]", "As": "6 Cu (4 at 2.45 and 2 at 2.49 Å) and 3 La (1 at 3.24 and 2 at 3.26 Å)", "N": "2 Cu at 1.98 Å (180° apart) and 4 La at 2.62 Å"}, "lowest_mixture_of_other_formulas": [{"formula": "LaAs", "space_group": "Fm-3m", "share_of_atoms": 0.4, "formation_energy_eV_per_atom": -1.838, "structure_is_from": "the Materials Project"}, {"formula": "Cu", "share_of_atoms": 0.4}, {"formula": "N2", "space_group": "Pa-3", "share_of_atoms": 0.2, "formation_energy_eV_per_atom": -0.016, "structure_is_from": "the Materials Project"}], "energy_above_that_mixture_meV_per_atom": 25}, "notes_on_the_results": {"notes": ["Through its 3 As and 4 N, La shares faces with 2 La, edges with 2 La and 10 Cu, and corners with 8 La and 6 Cu. Through its 3 As and 1 N, Cu shares edges with 5 La and 3 Cu, and corners with 3 La and 10 Cu (Cu–As/N–Cu 100 to 180°).", "No lower state came from starting with parallel spins."]}, "run_times": {"relaxation_and_ground_state": ["The learned potential PET-MAD, first guess at the structure, which DFT may not use (10 atoms): 10 s on 4 vCPUs (Intel Xeon).", "r²SCAN single point, 5 runs (10 atoms): from 9 s (72 k-points, spin-polarised) to 29 s (540 k-points) on 4 vCPUs (AMD EPYC), summing to 94 s.", "r²SCAN relaxation, 2 runs (10 atoms): 13 s (240 k-points, 6 steps) and 16 s (540 k-points, 5 steps) on 16 vCPUs (AMD EPYC).", "r²SCAN single point with band energies (10 atoms, 288 k-points, bands at 244 k-points): 13 s on 16 vCPUs (AMD EPYC).", "Together these used 18 vCPU-minutes."]}}